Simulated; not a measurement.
{"formula": "SrLaAuTe2S", "space_group": "Cmcm", "property": "phonon spectrum", "method": {"name": "harmonic phonons by finite displacements in r²SCAN+rVV10", "program": "Our DFT code for the forces and phonopy 4.13 for the interpolation, with our own scripts for the force constants and sums", "known_error": "In our tests of r²SCAN, 11 of 136 crystals with a measured structure had an imaginary mode, and in 7 crystals whose lowest mode was at 20i to 73i cm⁻¹, VASP's lay within 9 cm⁻¹ of it."}, "notes": ["The force constants are from frozen waves at 6 distinct wavevectors, on a superlattice that is at least 8 Å across.", "The LO–TO splitting is from Born charges and ε∞ found by perturbation theory in our DFT code with r²SCAN.", "The zone's boundary is listed only where a wave doubles the cell.", "The dispersion's lines are in the reciprocal axes of the conventional cell, and run from Γ up to the wave that doubles the primitive cell. A point with * is interpolated, which is least sure for the lowest branches, and can make a real mode imaginary. At ζ = 0 the longitudinal modes have their shift for that direction. On a superlattice under 10 Å across, a low mode with * can be off by half or more, as one was in our test of HfVGe.", "A negative frequency is an imaginary one.", "Wavevectors q are in the reciprocal axes of the conventional cell. After ≡ comes the shortest equivalent one.", "The values leave out spin–orbit coupling.", "The remaining notes are on the crystal's structure and ground state.", "Without spin–orbit coupling, a narrow gap in r²SCAN+rVV10 of a compound of Sb, Te, Hg or Tl can be too wide as well as too narrow.", "With spin–orbit coupling a gap in r²SCAN+rVV10 is usually too narrow, so it needn't be nearer the real one than the gap without."], "caution": "Some of these results are doubtful; see the notes after them.", "values": {"has_imaginary_modes": true, "most_imaginary_frequency_cm-1": -16, "most_imaginary_at": "Γ", "highest_frequency_cm-1": 240, "optical_frequencies_at_gamma_cm-1": [-16, -5, 46, 47, 50, 50, 59, 64, 67, 82, 86, 87, 89, 90, 98, 102, 107, 109, 112, 112, 116, 118, 137, 140, 141, 143, 151, 173, 175, 196, 204, 204, 240], "frequencies_at_zone_boundary_cm-1": {"q = (1, 0, 0) ≡ (0, 1, 0)": [-16, -6, 36, 41, 42, 44, 45, 47, 50, 60, 64, 65, 68, 77, 80, 85, 97, 98, 99, 107, 112, 116, 117, 123, 124, 124, 133, 143, 154, 158, 172, 178, 196, 208, 219, 235], "q = (1, 0, 1/2) ≡ (0, 1, 1/2)": [-12, -12, 36, 36, 44, 44, 46, 46, 56, 56, 72, 72, 73, 73, 88, 88, 92, 92, 102, 102, 114, 114, 118, 118, 125, 125, 133, 133, 156, 156, 175, 175, 208, 208, 227, 227], "q = (0, 0, 1/2)": [-12, -12, 29, 29, 31, 31, 44, 44, 52, 52, 73, 73, 77, 77, 94, 94, 97, 97, 100, 100, 112, 112, 114, 114, 132, 132, 140, 140, 149, 149, 174, 174, 203, 203, 238, 238], "q = (1/2, 1/2, 0)": [22, 33, 40, 44, 46, 48, 57, 58, 70, 71, 74, 76, 82, 84, 85, 92, 100, 102, 109, 111, 114, 121, 123, 123, 127, 128, 134, 135, 149, 156, 193, 205, 207, 218, 225, 230], "q = (1/2, 1/2, 1/2)": [27, 27, 44, 44, 45, 45, 57, 57, 71, 71, 79, 79, 85, 85, 88, 88, 98, 98, 110, 110, 121, 121, 123, 123, 126, 126, 135, 135, 152, 152, 204, 204, 217, 217, 221, 221]}, "dispersion_cm-1": {"(ζ, 0, 0)": {"ζ = 0": [-8, -5, 0, 0, 0, 46, 47, 50, 51, 59, 64, 67, 82, 86, 87, 89, 90, 98, 102, 107, 109, 112, 112, 118, 129, 137, 140, 141, 143, 151, 173, 196, 204, 205, 216, 240], "ζ = 1/2*": [22, 33, 40, 44, 47, 47, 57, 59, 70, 71, 74, 77, 83, 83, 84, 93, 95, 106, 108, 111, 117, 118, 122, 124, 128, 130, 133, 135, 149, 156, 193, 205, 207, 218, 225, 230], "ζ = 1": [-16, -6, 36, 41, 42, 44, 45, 47, 50, 60, 64, 65, 68, 77, 80, 85, 97, 98, 99, 107, 112, 116, 117, 123, 124, 124, 133, 143, 154, 158, 172, 178, 196, 208, 219, 235]}, "(0, ζ, 0)": {"ζ = 0": [-16, -5, 0, 0, 0, 46, 47, 50, 51, 60, 64, 67, 82, 86, 87, 89, 90, 101, 102, 107, 109, 112, 116, 118, 121, 137, 140, 142, 143, 163, 173, 175, 196, 205, 224, 240], "ζ = 1/2*": [-16, -6, 22, 26, 34, 44, 47, 48, 49, 61, 64, 68, 70, 76, 84, 86, 100, 100, 105, 109, 110, 112, 115, 116, 125, 130, 133, 145, 150, 160, 172, 177, 196, 206, 221, 237], "ζ = 1": [-16, -6, 36, 41, 42, 44, 45, 47, 50, 60, 64, 65, 68, 77, 80, 85, 97, 98, 99, 107, 112, 116, 117, 123, 124, 124, 133, 143, 154, 158, 172, 178, 196, 208, 219, 235]}, "(0, 0, ζ)": {"ζ = 0": [-16, -5, 0, 0, 0, 46, 47, 50, 51, 59, 64, 67, 82, 86, 87, 90, 90, 98, 102, 107, 112, 112, 116, 118, 127, 137, 140, 141, 147, 151, 173, 175, 204, 205, 234, 240], "ζ = 1/4*": [-15, -8, 15, 16, 27, 41, 43, 46, 52, 57, 66, 71, 79, 83, 90, 92, 93, 97, 100, 107, 111, 113, 115, 116, 129, 135, 140, 140, 147, 150, 174, 175, 203, 204, 235, 240], "ζ = 1/2": [-12, -12, 29, 29, 31, 31, 44, 44, 52, 52, 73, 73, 77, 77, 94, 94, 97, 97, 100, 100, 112, 112, 114, 114, 132, 132, 140, 140, 149, 149, 174, 174, 203, 203, 238, 238]}}, "density_of_states": {"bin_width_cm-1": 20, "percent_of_modes": [2, 5, 15, 11, 14, 15, 13, 6, 1, 3, 8, 4, 0], "percent_imaginary": 1.3}, "mean_frequency_cm-1": null, "zero_point_energy_meV_per_atom": null, "vibrational_entropy_J_per_K_mol_atoms": null, "isochoric_heat_capacity_J_per_K_mol_atoms": null}, "structure": {"cell": {"a": 4.384, "b": 14.563, "c": 10.844}, "sites": [["Sr", "4c", 0, 0.2769, 0.25], ["La", "4a", 0, 0, 0], ["Au", "4c", 0, 0.5228, 0.25], ["Te", "8f", 0, 0.346, 0.5662], ["S", "4c", 0, 0.923, 0.25]], "relaxed_in": "r²SCAN+rVV10", "starting_structure": "a calculated one from the Open Quantum Materials Database"}, "ground_state": {"method": "r²SCAN+rVV10", "program": "our DFT code", "energy_above_hull_meV_per_atom": 98, "magnetic_order": "none"}, "notes_on_the_results": {"notes": ["There are imaginary modes at 4 of the 6 wavevectors that were calculated. The lowest calculated mode is 16i cm⁻¹ at Γ. It has 72% of its kinetic energy on Au and 19% on Te, and moves the atoms mostly along a. Au moves furthest. So the crystal would probably distort at 0 K, unless zero-point motion prevents it. Heat can make such a structure stable, which harmonic phonons can't show.", "The optical frequencies at Γ are without the shift of the longitudinal modes, which takes none above the highest.", "The sums over the modes don't count as values, since they need every mode to be real. With every imaginary mode, which is 1.3% of all, taken as a real one of the same size, the sums over the zone give a mean frequency of 108 cm⁻¹, a zero-point energy of 20.0 meV per atom, and at 298 K an entropy of 46.2 and a heat capacity of 24.2 J/(K·mol of atoms). The lowest gap in the spectrum runs from 163 to 172 cm⁻¹."]}, "run_times": {"this_property": ["Our DFT code, r²SCAN+rVV10 single point (12 atoms, 96 k-points): 23 s on 4 vCPUs (AMD EPYC).", "Our DFT code, r²SCAN+rVV10 single point, 54 runs: from 15 s (12 atoms, 96 k-points) to 77 s (24 atoms, 48 k-points) on 16 vCPUs, summing to 33 min.", "Our DFT code, r²SCAN DFPT permittivity and Born charges with their ground state (12 atoms, 80 k-points, 240-point k-mesh for the density and further k-points of its own for the field's response): 80 s on 16 vCPUs (AMD EPYC).", "phonopy, phonon spectrum and thermal properties from given force constants (12 atoms): 3 s on 4 vCPUs (AMD EPYC).", "phonopy, phonon density of states from given force constants (12 atoms): 2 s on 4 vCPUs (AMD EPYC).", "phonopy, phonon dispersion from given force constants (12 atoms): 1 s on 4 vCPUs (AMD EPYC).", "Together these used 9.2 vCPU-hours."]}}